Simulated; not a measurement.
{"formula": "Y2MnCo2", "space_group": "Immm", "property": "electric field gradients and quadrupole couplings", "method": {"name": "r²SCAN", "program": "dft", "known_error": "In our tests on 74 crystals, none a known magnet or with a U, 83 quadrupole couplings lay typically 10% from the measured ones, but small ones can be far off, and in four salts with nearly degenerate d orbitals Fe's Mössbauer splittings were mostly 1.6 to 3 times too large."}, "notes": ["The gradients are for atoms at rest. Vzz is the tensor's principal value of largest size. A coupling is the size of eQVzz/h, for the isotope's tabulated quadrupole moment Q (Stone, IAEA, INDC(NDS)-0833, 2021).", "The gradients are those of the magnetic state, whose order, uneven filling of the orbitals or slight distortion can give a site a gradient or an asymmetry that the structure's symmetry forbids. Where it makes a site's atoms differ, the largest is given. An NQR line leaves out the hyperfine field of that order, which would split it.", "The remaining notes are on the crystal's structure and ground state.", "r²SCAN puts the magnetic metals Cr, Fe and Co too low in energy beside many of their compounds, so one that has been made can seem unstable, most of all where that element is among its competing phases.", "r²SCAN can give a metal moments that are too large, or that the real one lacks, and can choose the wrong order."], "caution": "Some of these results are doubtful; see the notes after them.", "values": {"sites": {"Y": {"Vzz_1e21_V_per_m2": -5.44, "asymmetry": 0.52}, "Mn": {"Vzz_1e21_V_per_m2": 6.87, "asymmetry": 0.07, "isotope": "55Mn", "quadrupole_coupling_size_MHz": 54.8, "highest_NQR_line_MHz": 16.4}, "Co": {"Vzz_1e21_V_per_m2": 1.2, "asymmetry": 0.62, "Vzz_axis": "along c", "isotope": "59Co", "quadrupole_coupling_size_MHz": 12.2, "highest_NQR_line_MHz": 2.52}}}, "structure": {"cell": {"a": 4.026, "b": 5.46, "c": 8.566}, "sites": [["Y", "4i", 0, 0, 0.2945], ["Mn", "2b", 0, 0.5, 0.5], ["Co", "4g", 0, 0.2894, 0]], "relaxed_in": "r²SCAN", "starting_structure": "a calculated one from the Alexandria database"}, "ground_state": {"method": "r²SCAN", "program": "dft", "energy_above_hull_meV_per_atom": 57, "magnetic_order": "antiferromagnetic"}, "notes_on_the_results": {"notes": ["By Löwdin's projections, Co's d orbitals hold 7.92 electrons, and dxy + dx²−y² − (dxz + dyz)/2 − dz² is −0.05, with z along the axis of Vzz. These counts move charge from anions to cations, so they compare only between sites with like neighbours, and to about 0.03 electron. A positive imbalance makes Vzz more positive, but uneven p orbitals, which aren't counted, often outweigh it.", "At Y and Mn, a coarser mesh of k-points may change the gradient by up to a quarter, or by 0.04 × 10²¹ V/m² where it is small."]}, "run_times": {"this_property": ["r²SCAN single point with electric field gradients, 2 runs (10 atoms, spin-polarised): 39 s (960 k-points) and 63 s (2,100 k-points) on 16 vCPUs (AMD EPYC).", "r²SCAN single point (10 atoms, 540 k-points, spin-polarised): 34 s on 16 vCPUs (AMD EPYC).", "Together these used 36 vCPU-minutes."]}}